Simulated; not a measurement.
{"formula": "Y4Mg3Rh2", "space_group": "P2/m", "property": "Bader charges", "method": {"name": "r²SCAN, with Bader's analysis of the density", "program": "our DFT code", "known_error": "In our tests on over 100 crystals, our DFT code's and VASP's mean charges of an element differed by 0.01 e in the median, and by about 0.3 e at most, in perchlorates, where our DFT code's match a calculation with all the electrons."}, "notes": ["Sites are numbered by element in the order of the structure's list, and are given only where an element's atoms differ by 0.05 e or more.", "A Bader charge is not an oxidation state: in a salt it's usually smaller, and in an alloy it also counts how the atoms share the space.", "Our own script averages the atoms' charges, and gives any maximum of the density on a bond between two like atoms of a non-metal or metalloid to those atoms.", "Electrons between the atoms, as in an electride, count as an atom's unless the density has a maximum there."], "values": {"mean_charges_e": {"Y": 1.3, "Mg": 0.02, "Rh": -2.64}, "charges_of_unlike_sites_e": {"Y1": 1.12, "Y2": 1.49, "Mg1": 0.32, "Mg2": -0.13}, "mean_basin_volumes_Å3": {"Y": 20.2, "Mg": 24.5, "Rh": 34.8}}, "structure": {"cell": {"a": 7.589, "b": 3.721, "c": 8.293, "beta": 107.03}, "sites": [["Y", "2m", 0.0798, 0, 0.7185], ["Y", "2m", 0.3964, 0, 0.1703], ["Mg", "1b", 0, 0.5, 0], ["Mg", "2n", 0.3001, 0.5, 0.51], ["Rh", "2n", 0.3274, 0.5, 0.8773]], "relaxed_in": "r²SCAN", "starting_structure": "a calculated one, made by putting other elements into a structure from the Materials Project or the Crystallography Open Database and relaxing it with the learned potential PET-OMat"}, "ground_state": {"method": "r²SCAN", "program": "our DFT code", "energy_above_hull_meV_per_atom": 21, "magnetic_order": "none"}, "run_times": {"this_property": ["Our DFT code, r²SCAN single point with Bader charges (9 atoms, 384 k-points): 13 s on 16 vCPUs (AMD EPYC)."]}}